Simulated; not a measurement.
{"formula": "PtRuO4", "space_group": "P2_1/c", "property": "altermagnetism and spin splitting", "method": {"name": "r²SCAN", "program": "dft", "known_error": "Its classing of a given order agreed with a second analysis for all 137 antiferromagnets in our tests, so it is as sure as the calculated order and structure."}, "notes": ["In the calculated order, spins are opposed in all of the Ru–Ru pairs at 3.56 Å and in none at 4.54 Å. The real crystal's pattern can be another.", "The values leave out spin–orbit coupling.", "The remaining notes are on the crystal's structure and ground state.", "The magnetic orders were compared without spin–orbit coupling, which is strong on Ru, and can change which is lowest.", "r²SCAN can choose the wrong magnetic order, or give one to a crystal that really has none."], "caution": "The crystal's structure or ground state is in some doubt; see the notes after the results.", "values": {"is_altermagnet": false, "largest_spin_moment_within_a_sphere_μB": 0.9, "best_other_order_less_best_altermagnet_meV_per_magnetic_atom": -19}, "structure": {"cell": {"a": 5.488, "b": 4.544, "c": 5.486, "beta": 110.19}, "sites": [["Pt", "2a", 0, 0, 0], ["Ru", "2d", 0.5, 0, 0.5], ["O", "4e", 0.1547, 0.1834, 0.3513], ["O", "4e", 0.3511, 0.6909, 0.6546]], "relaxed_in": "r²SCAN", "starting_structure": "a calculated one from the Alexandria database"}, "ground_state": {"method": "r²SCAN", "program": "dft", "energy_above_hull_meV_per_atom": 0, "magnetic_order": "antiferromagnetic"}, "notes_on_the_results": {"notes": ["It isn't an altermagnet, since a translation takes one spin's atoms to the other's, which makes the two spins' bands the same at every k-point. Of the orders that were searched, the best altermagnet lies 19 meV per Ru higher. That compares the best order of each sort on the structure and k-points of the search's rougher runs, and so leaves out what each gains by relaxing.", "The remaining notes are on the crystal's structure and ground state.", "Without a U, the gap in r²SCAN of a compound with moments on an open d shell can be several times too narrow."]}}